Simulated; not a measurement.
{"series": "The ions of HfBr3X, in the gas", "what_changes": "the ligand X", "about": "These values are gathered from the members' own records, and the series may have further members that aren't given here. A pair of members is compared in the methods that have both. The methods disagree on it if two put it in opposite orders, each by more than any stated margin, and it's otherwise too close to tell if one is within that margin. Signs are counted likewise. A percentage is null where the mean size is within the margin. Agreement between methods doesn't show that they're right.", "quantities": [{"quantity": "the vertical ionisation energy, in eV", "methods_and_checks": ["Single points in PySCF, in a triple-zeta basis with diffuse functions (quadruple zeta for CCSD(T)), on ωB97X-D3(BJ) structures, with a shared spin–orbit shift and, unless the value is vertical, zero-point energy. A member may never have been made. The check that follows covers only the members that are marked as within it. On 24 measured vertical ionisation energies of transition metals' compounds (d⁰ and d¹⁰ halides and oxides, metallocenes and two carbonyls), ωB97M-V is off by a mean of 0.22 eV (2.3%), which passes the limit of 5% that was set beforehand, as do its trends."], "members": [{"member": "HfCpBr3 (X = Cp)", "ωB97M-V": 9.6, "PBE0-D3(BJ)": 9.23, "r²SCAN-D4": 9.03, "B2GP-PLYP-D3(BJ)": 9.49}, {"member": "HfClBr3 (X = Cl)", "ωB97M-V": 10.92, "PBE0-D3(BJ)": 10.5, "r²SCAN-D4": 10.31, "B2GP-PLYP-D3(BJ)": 10.75, "CCSD(T)": 10.95}, {"member": "HfBr4 (X = Br)", "ωB97M-V": 10.88, "PBE0-D3(BJ)": 10.39, "r²SCAN-D4": 10.14, "B2GP-PLYP-D3(BJ)": 10.69, "CCSD(T)": 10.89}], "agreement": {"margin": 0.05, "all methods": {"on_each_member's_sign": {"agree": 3, "disagree": 0}, "on_each_pair's_order": {"agree": 2, "disagree": 0, "too_close_to_tell": 1}}, "PBE0-D3(BJ) against ωB97M-V": {"on_each_member's_sign": {"agree": 3, "disagree": 0}, "on_each_pair's_order": {"agree": 2, "disagree": 0, "too_close_to_tell": 1}, "mean_difference": -0.427, "mean_absolute_difference_as_percent_of_the_mean_size": 4.1, "mean_absolute_difference_in_changes_between_members_as_percent_of_their_mean_size": 9.1}, "r²SCAN-D4 against ωB97M-V": {"on_each_member's_sign": {"agree": 3, "disagree": 0}, "on_each_pair's_order": {"agree": 2, "disagree": 0, "too_close_to_tell": 1}, "mean_difference": -0.64, "mean_absolute_difference_as_percent_of_the_mean_size": 6.1, "mean_absolute_difference_in_changes_between_members_as_percent_of_their_mean_size": 12.9}, "B2GP-PLYP-D3(BJ) against ωB97M-V": {"on_each_member's_sign": {"agree": 3, "disagree": 0}, "on_each_pair's_order": {"agree": 2, "disagree": 0, "too_close_to_tell": 1}, "mean_difference": -0.157, "mean_absolute_difference_as_percent_of_the_mean_size": 1.5, "mean_absolute_difference_in_changes_between_members_as_percent_of_their_mean_size": 6.1}, "CCSD(T) against ωB97M-V": {"on_each_member's_sign": {"agree": 2, "disagree": 0}, "on_each_pair's_order": {"agree": 0, "disagree": 0, "too_close_to_tell": 1}, "mean_difference": 0.02, "mean_absolute_difference_as_percent_of_the_mean_size": 0.2, "mean_absolute_difference_in_changes_between_members_as_percent_of_their_mean_size": null}}}, {"quantity": "the adiabatic ionisation energy, in eV", "methods_and_checks": ["Single points in PySCF, in a triple-zeta basis with diffuse functions (quadruple zeta for CCSD(T)), on ωB97X-D3(BJ) structures, with a shared spin–orbit shift and, unless the value is vertical, zero-point energy. A member may never have been made. Each ion has the lowest form that any start reached. Other isomers weren't searched for, and may lie lower. The check that follows covers only the members that are marked as within it. On 23 measured adiabatic ionisation energies of transition metals' compounds (small oxides, carbonyls, Cp compounds and three monofluorides), ωB97M-V is off by a mean of 0.22 eV (2.9%), which passes the limit of 5% that was set beforehand, as do its trends."], "members": [{"member": "HfCpBr3 (X = Cp)", "ωB97M-V": 9.23, "PBE0-D3(BJ)": 9.02, "r²SCAN-D4": 8.88, "B2GP-PLYP-D3(BJ)": 9.18}, {"member": "HfClBr3 (X = Cl)", "ωB97M-V": 10.5, "PBE0-D3(BJ)": 10.34, "r²SCAN-D4": 10.35, "B2GP-PLYP-D3(BJ)": 10.49, "CCSD(T)": 10.59}, {"member": "HfBr4 (X = Br)", "ωB97M-V": 10.46, "PBE0-D3(BJ)": 10.29, "r²SCAN-D4": 10.29, "B2GP-PLYP-D3(BJ)": 10.44, "CCSD(T)": 10.54}], "agreement": {"margin": 0.05, "all methods": {"on_each_member's_sign": {"agree": 3, "disagree": 0}, "on_each_pair's_order": {"agree": 2, "disagree": 0, "too_close_to_tell": 1}}, "PBE0-D3(BJ) against ωB97M-V": {"on_each_member's_sign": {"agree": 3, "disagree": 0}, "on_each_pair's_order": {"agree": 2, "disagree": 0, "too_close_to_tell": 1}, "mean_difference": -0.18, "mean_absolute_difference_as_percent_of_the_mean_size": 1.8, "mean_absolute_difference_in_changes_between_members_as_percent_of_their_mean_size": 3.9}, "r²SCAN-D4 against ωB97M-V": {"on_each_member's_sign": {"agree": 3, "disagree": 0}, "on_each_pair's_order": {"agree": 2, "disagree": 0, "too_close_to_tell": 1}, "mean_difference": -0.223, "mean_absolute_difference_as_percent_of_the_mean_size": 2.2, "mean_absolute_difference_in_changes_between_members_as_percent_of_their_mean_size": 15.7}, "B2GP-PLYP-D3(BJ) against ωB97M-V": {"on_each_member's_sign": {"agree": 3, "disagree": 0}, "on_each_pair's_order": {"agree": 2, "disagree": 0, "too_close_to_tell": 1}, "mean_difference": -0.0267, "mean_absolute_difference_as_percent_of_the_mean_size": 0.3, "mean_absolute_difference_in_changes_between_members_as_percent_of_their_mean_size": 3.1}, "CCSD(T) against ωB97M-V": {"on_each_member's_sign": {"agree": 2, "disagree": 0}, "on_each_pair's_order": {"agree": 0, "disagree": 0, "too_close_to_tell": 1}, "mean_difference": 0.085, "mean_absolute_difference_as_percent_of_the_mean_size": 0.8, "mean_absolute_difference_in_changes_between_members_as_percent_of_their_mean_size": null}}}, {"quantity": "the adiabatic electron affinity, in eV", "methods_and_checks": ["Single points in PySCF, in a triple-zeta basis with diffuse functions (quadruple zeta for CCSD(T)), on ωB97X-D3(BJ) structures, with a shared spin–orbit shift and, unless the value is vertical, zero-point energy. A member may never have been made. Each ion has the lowest form that any start reached. Other isomers weren't searched for, and may lie lower. The check that follows covers only the members that are marked as within it. On 36 measured adiabatic electron affinities of transition metals' compounds (mostly oxides and carbonyls, with only two halides), ωB97M-V is off by a mean of 0.20 eV (9.8%), which passes the limit of 12% that was set beforehand, as do its trends."], "members": [{"member": "HfCpBr3 (X = Cp)", "ωB97M-V": 0.99, "PBE0-D3(BJ)": 0.95, "r²SCAN-D4": 0.94, "B2GP-PLYP-D3(BJ)": 0.84}, {"member": "HfClBr3 (X = Cl)", "ωB97M-V": 1.33, "PBE0-D3(BJ)": 1.25, "r²SCAN-D4": 1.24, "B2GP-PLYP-D3(BJ)": 1.17, "CCSD(T)": 1.27}, {"member": "HfBr4 (X = Br)", "ωB97M-V": 1.38, "PBE0-D3(BJ)": 1.29, "r²SCAN-D4": 1.28, "B2GP-PLYP-D3(BJ)": 1.2, "CCSD(T)": 1.3}], "agreement": {"margin": 0.05, "all methods": {"on_each_member's_sign": {"agree": 3, "disagree": 0}, "on_each_pair's_order": {"agree": 2, "disagree": 0, "too_close_to_tell": 1}}, "PBE0-D3(BJ) against ωB97M-V": {"on_each_member's_sign": {"agree": 3, "disagree": 0}, "on_each_pair's_order": {"agree": 2, "disagree": 0, "too_close_to_tell": 1}, "mean_difference": -0.07, "mean_absolute_difference_as_percent_of_the_mean_size": 5.7, "mean_absolute_difference_in_changes_between_members_as_percent_of_their_mean_size": 12.8}, "r²SCAN-D4 against ωB97M-V": {"on_each_member's_sign": {"agree": 3, "disagree": 0}, "on_each_pair's_order": {"agree": 2, "disagree": 0, "too_close_to_tell": 1}, "mean_difference": -0.08, "mean_absolute_difference_as_percent_of_the_mean_size": 6.5, "mean_absolute_difference_in_changes_between_members_as_percent_of_their_mean_size": 12.8}, "B2GP-PLYP-D3(BJ) against ωB97M-V": {"on_each_member's_sign": {"agree": 3, "disagree": 0}, "on_each_pair's_order": {"agree": 2, "disagree": 0, "too_close_to_tell": 1}, "mean_difference": -0.163, "mean_absolute_difference_as_percent_of_the_mean_size": 13.2, "mean_absolute_difference_in_changes_between_members_as_percent_of_their_mean_size": 7.7}, "CCSD(T) against ωB97M-V": {"on_each_member's_sign": {"agree": 2, "disagree": 0}, "on_each_pair's_order": {"agree": 0, "disagree": 0, "too_close_to_tell": 1}, "mean_difference": -0.07, "mean_absolute_difference_as_percent_of_the_mean_size": 5.2, "mean_absolute_difference_in_changes_between_members_as_percent_of_their_mean_size": null}}}, {"quantity": "the peak of the total cross section for ionisation by electrons, in Å²", "methods_and_checks": ["The binary-encounter-Bethe (BEB) model, on PySCF's Hartree–Fock orbitals with its threshold moved to DFT's ionisation energy, or on G₀W₀'s levels from ωB97X-D3(BJ). Both have core potentials beyond Ne. On 1 measured peak cross section of a transition metal's compound, BEB on Hartree–Fock's levels is off by 0.30 Å² (2.0%), but that is too few to judge."], "members": [{"member": "HfCpBr3 (X = Cp)", "BEB on Hartree–Fock's levels": 25.2, "BEB on G₀W₀'s levels": 28.6}, {"member": "HfClBr3 (X = Cl)", "BEB on Hartree–Fock's levels": 17.5, "BEB on G₀W₀'s levels": 19.7}, {"member": "HfBr4 (X = Br)", "BEB on Hartree–Fock's levels": 18.7, "BEB on G₀W₀'s levels": 20.7}], "agreement": {"BEB on G₀W₀'s levels against BEB on Hartree–Fock's levels": {"on_each_member's_sign": {"agree": 3, "disagree": 0}, "on_each_pair's_order": {"agree": 3, "disagree": 0}, "mean_difference": 2.53, "mean_absolute_difference_as_percent_of_the_mean_size": 12.4, "mean_absolute_difference_in_changes_between_members_as_percent_of_their_mean_size": 18.2}}}, {"quantity": "the mean static electronic polarisability, in Å³", "methods_and_checks": ["ωB97M-V without its VV10 term, in PySCF, with all electrons in x2c-TZVPPall and diffuse functions. The polarisability is the electronic part alone, from the dipole in small static fields. The check that follows covers only the members that are marked as within it. On 16 measured polarisabilities (of hydrides, halides, three metallocenes and OsO4), ωB97M-V is off by a mean of 0.31 Å³ (3.6%), which passes the limit of 6% that was set beforehand, as do its trends."], "members": [{"member": "HfCpBr3 (X = Cp)", "ωB97M-V": 22.6}, {"member": "HfClBr3 (X = Cl)", "ωB97M-V": 17.3}, {"member": "HfBr4 (X = Br)", "ωB97M-V": 18.5}]}]}